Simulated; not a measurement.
{"formula": "Ga2Al", "space_group": "P4/mmm", "property": "relaxed structure and formation energy", "method": {"name": "r²SCAN", "program": "dft", "known_error": "On alloys and other crystals with few anions or none in our tests, it missed measured formation enthalpies by 0.05 eV per atom and volumes by 1.5% on average. Its competing phases and elements may have used any of our builds. Put on one zero, their energies agreed within 0.13 meV per atom in nine of ten, but about one magnetic run in fifty ended in another state."}, "notes": ["A learned potential took the relaxation's first steps, and DFT finished it. No distortion of lower symmetry was looked for, except any that an order of spins or orbitals brings, so the crystal may be unstable against one.", "The hull is built from a list of measured and predicted phases of these elements, in the same method. Most of those were relaxed by a learned potential and then loosely by DFT, which in a few left the potential's cell as it was.", "The states at the Fermi level are averaged over about 0.1 eV.", "The formation energy is relative to α-Ga and fcc Al."], "structure": {"cell": {"a": 2.943, "c": 6.162}, "sites": [["Ga", "2g", 0, 0, 0.2945], ["Al", "1c", 0.5, 0.5, 0]], "relaxed_in": "r²SCAN", "before_relaxation": {"source": "a calculated one, made by putting other elements into a structure from the Materials Project or the Crystallography Open Database and relaxing it with the learned potential PET-OMat", "space_group": "P4/mmm", "cell": {"a": 2.999, "c": 6.285}, "sites": [["Ga", "2g", 0, 0, 0.2937], ["Al", "1c", 0.5, 0.5, 0]]}}, "values": {"formation_energy_eV_per_atom": 0.071, "energy_above_hull_meV_per_atom": 71, "cohesive_energy_eV_per_atom": 3.02, "band_gap_eV": 0.0, "states_at_fermi_level_per_eV_per_atom": 0.41, "unenhanced_sommerfeld_coefficient_mJ_per_K2_per_mol_of_atoms": 0.97, "density_g_per_cm3": 5.18, "volume_Å3_per_atom": 17.8, "magnetic_order": "none", "dimensions_of_bonding": 3, "is_polar": false, "nearest_neighbours_Å": {"Ga–Ga": 2.53, "Ga–Al": 2.76}, "neighbours": {"Ga": "5 Ga (1 at 2.53 and 4 at 2.94 Å) and 4 Al at 2.76 Å", "Al": "8 Ga at 2.76 Å and 4 Al at 2.94 Å [cuboctahedron]"}, "lowest_mixture_of_other_formulas": [{"formula": "Ga", "share_of_atoms": 0.667}, {"formula": "Al", "share_of_atoms": 0.333}], "energy_above_that_mixture_meV_per_atom": 71}, "notes_on_the_results": {"notes": ["Another structure of this formula, one from Alexandria in space group R-3m, lies 4 meV per atom below the crystal, which counts as a tie, and its volume is about 4% smaller.", "No moments survive from a start with parallel spins."]}, "run_times": {"relaxation_and_ground_state": ["The learned potential PET-MAD, first guess at the structure, which DFT may not use (3 atoms): 23 s on 4 vCPUs (AMD EPYC).", "r²SCAN single point, 3 runs (3 atoms): from 5 s (576 k-points, light settings) to 7 s (192 k-points, spin-polarised) on 4 vCPUs (AMD EPYC), summing to 18 s.", "r²SCAN relaxation (3 atoms, 648 k-points, 13 steps): 15 s on 4 vCPUs (AMD EPYC).", "r²SCAN relaxation (3 atoms, 3,872 k-points, 7 steps): 10 s on 16 vCPUs (AMD EPYC).", "r²SCAN single point with band energies (3 atoms, 784 k-points, bands at 364 k-points): 8 s on 4 vCPUs (AMD EPYC).", "Together these used 6.9 vCPU-minutes."]}}